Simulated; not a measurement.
{"formula": "Ta6Fe7", "space_group": "R-3m", "property": "Bader charges", "method": {"name": "r²SCAN, with Bader's analysis of the density", "program": "our DFT code", "known_error": "In our tests on over 100 crystals, our DFT code's and VASP's mean charges of an element differed by 0.01 e in the median, and by about 0.3 e at most, in perchlorates, where our DFT code's match a calculation with all the electrons."}, "notes": ["Sites are numbered by element in the order of the structure's list, and are given only where an element's atoms differ by 0.05 e or more.", "A Bader charge is not an oxidation state: in a salt it's usually smaller, and in an alloy it also counts how the atoms share the space.", "Our own script averages the atoms' charges, and gives any maximum of the density on a bond between two like atoms of a non-metal or metalloid to those atoms.", "Electrons between the atoms, as in an electride, count as an atom's unless the density has a maximum there.", "The values leave out spin–orbit coupling.", "The remaining notes are on the crystal's structure and ground state.", "r²SCAN can give a metal moments that are too large, or that the real one lacks, and can choose the wrong order."], "values": {"mean_charges_e": {"Ta": 0.57, "Fe": -0.49}, "charges_of_unlike_sites_e": {"Ta1": 0.45, "Ta2": 0.78, "Ta3": 0.48, "Fe1": -0.34, "Fe2": -0.51}, "mean_basin_volumes_Å3": {"Ta": 15.8, "Fe": 13.0}}, "structure": {"cell": {"a": 4.891, "c": 26.875}, "sites": [["Ta", "6c", 0, 0, 0.1678], ["Ta", "6c", 0, 0, 0.3482], ["Ta", "6c", 0, 0, 0.452], ["Fe", "3a", 0, 0, 0], ["Fe", "18h", 0.1674, 0.8326, 0.9254]], "relaxed_in": "r²SCAN", "starting_structure": "a calculated one from the Materials Project"}, "ground_state": {"method": "r²SCAN", "program": "our DFT code", "energy_above_hull_meV_per_atom": 0, "magnetic_order": "antiferromagnetic"}, "run_times": {"this_property": ["Our DFT code, r²SCAN single point with Bader charges (26 atoms, 256 k-points, spin-polarised): 1.8 min on 16 vCPUs (AMD EPYC)."]}}